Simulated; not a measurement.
{"material": "In(101) on CaTiO₃(001) (orthorhombic perovskite structure)", "family": "metal films on oxides and halides", "design": {"metal": "In(101)", "substrate": "CaTiO3(001)"}, "interface": "In(101) on CaTiO₃(001) (orthorhombic perovskite structure)", "metal_structure": "body-centred tetragonal", "model": "A clean film on a clean face, at 0 K. It is strained to a common cell with at least six of its atoms to a layer, and never to a smaller one or a multiple of that, even where the two lattices match, so it usually meets the face at many different sites. The work of adhesion is the work to part them, or twice the metal's surface energy if that is less. The contact angle follows from it by the Young–Dupré equation.", "method": "r²SCAN+rVV10 with PAW at 450 eV, in the DFT code. The learned potential PET-MAD searched for the face's reconstruction and the film's placing, and DFT relaxed the lowest that it found, with the ceramic's lower half held and the film's outer layers rigid. There is no dipole correction. Each material's crystal and surface energy, and an insulator's band edges, were calculated once beforehand, and aren't among this design's timed runs.", "check_against_measurements": {"summary": "The work of adhesion was compared with published wetting, mostly read at second hand (Harding 1970, Ogino 1973, Li 1992, Gladkikh 2015, and others). Nearly all is of liquid drops, whose works were divided by 0.78, the median ratio of the liquids' measured tensions to the calculated surface energies. On 46 pairs, changes were 0.73 J/m² off, against 0.84 for predicting none, but changes of substrate alone were no better than predicting none, and Fe, Co and Ni on silica came out about 1 J/m² too low. So the least change is supported only for a change of metal. A single contact angle, fitted to all pairs, does better, at 0.60. Pairs that reacted in the laboratory were left out, though some are allowed here, such as Ti on MgO. The angle was not scored, and the height and the barrier are unchecked. Three pairs that were found later, on Y₂O₃ and BaTiO₃, were missed by 0.4 to 0.6 J/m², and leave those figures nearly as they are. Only 16 of the listed crystals were compared, so the rest are unchecked, as are films of Sb, Bi and compounds.", "properties": {"work of adhesion": {"bar": "missed, with an error in a change of 0.73 J/m² where at most 0.45 was allowed, and 73% of signs right where 80% were needed", "least_change_taken_as_resolved": "0.8 J/m²"}}, "failed": {"a work of adhesion's change between two substrates": "an error in a change of 0.68 J/m², against a bar of 0.45 and 0.60 for predicting no change"}}, "warnings": ["A barrier below about 1 eV may be no barrier at all, since r²SCAN's Fermi level stops near its own conduction edge, which lies up to 0.8 eV below HSE06's.", "There is no Hubbard U, and no spin unless the metal is a magnet, so electrons that pass to the oxide's cations are poorly described."], "caution": "Some of these results are doubtful; see the notes after them.", "work_of_adhesion_J_per_m2": 0.53, "work_to_part_J_per_m2": 0.53, "work_to_part_before_sides_relax_J_per_m2": 0.74, "work_to_part_by_PET_MAD_J_per_m2": 0.36, "given_back_as_sides_relax_J_per_m2": {"film": 0.1, "ceramic": 0.11}, "contact_angle_degrees": 88, "metal_surface_energy_J_per_m2": 0.52, "ceramic_surface_energy_mean_of_both_faces_J_per_m2": 1.35, "first_layer_above_highest_ceramic_atom_angstrom": 2.43, "first_layer_to_nearest_ceramic_atom": {"In–O": {"least_angstrom": 2.29, "mean_angstrom": 3.0, "film_atoms": 13, "film_atoms_near_the_least": 6, "near_means_within_angstrom": 0.35}, "In–Ca": {"least_angstrom": 3.55, "mean_angstrom": 3.74, "film_atoms": 13, "film_atoms_near_the_least": 12, "near_means_within_angstrom": 0.35}, "In–Ti": {"least_angstrom": 3.52, "mean_angstrom": 3.87, "film_atoms": 13, "film_atoms_near_the_least": 7, "near_means_within_angstrom": 0.35}}, "in_the_top_angstrom_of_a_cell_of_the_bare_face": "4 O, 2 Ca and 2 Ti", "area_angstrom2": 124.0, "film_principal_strains": [0.0643, -0.0562], "angle_as_laid_between_film_shortest_in_plane_bond_and_face_shortest_repeat_degrees": 35.0, "k_mesh": [5, 1, 1], "electron_barrier_with_HSE06_edges_eV": 0.03, "ceramic_HSE06_gap_on_its_mesh_eV": 3.94, "barrier_range_over_the_middle_atoms_eV": 0.67, "barrier_definition": "The bulk's HSE06 conduction edge, lined up on the electrostatic potential at the slab's middle atoms, less the slab's r²SCAN+rVV10 Fermi level. The range is the span of those atoms' line-ups. That span is between single sites of a thin, relaxed slab, and isn't the mean's error. In 173 test designs the innermost atoms alone moved the mean by at most about 0.25 eV.", "bulk_HSE06_and_r2SCAN_edges_seconds_on_16_CPUs": 83, "crystals": ["CaTiO₃ is indexed in Pnma, with a = 5.435 Å, b = 7.608 Å, c = 5.350 Å, as DFT relaxed it. It started from the Crystallography Open Database's entry 1567488, which PET-MAD relaxed first."], "structure_relaxed_by_PET_MAD": {"cell_angstrom": [[5.435, 0.0, 0.0], [0.0, 22.823, 0.0], [0.0, 0.0, 31.665]], "elements": ["O", "O", "O", "O", "O", "O", "O", "O", "O", "Ca", "Ca", "Ca", "Ti", "Ti", "Ti", "Ti", "Ti", "Ti", "Ca", "Ca", "Ca", "O", "O", "O", "O", "O", "O", "O", "O", "O", "O", "O", "O", "O", "O", "O", "O", "O", "O", "Ca", "Ca", "Ca", "Ti", "Ti", "Ti", "Ti", "Ti", "Ti", "Ca", "Ca", "Ca", "O", "O", "O", "O", "O", "O", "O", "O", "O", "O", "O", "O", "O", "O", "O", "O", "O", "O", "Ca", "Ca", "Ca", "Ti", "Ti", "Ti", "Ti", "Ti", "Ti", "Ca", "Ca", "Ca", "O", "O", "O", "O", "O", "O", "O", "O", "O", "O", "O", "O", "O", "O", "O", "O", "O", "O", "Ca", "Ca", "Ca", "Ti", "Ti", "Ti", "Ti", "Ti", "Ti", "Ca", "Ca", "Ca", "O", "O", "O", "O", "O", "O", "O", "O", "O", "In", "In", "In", "In", "In", "In", "In", "In", "In", "In", "In", "In", "In", "In", "In", "In", "In", "In", "In", "In", "In", "In", "In", "In", "In", "In", "In", "In", "In", "In", "In", "In", "In", "In", "In", "In", "In", "In", "In", "In", "In", "In", "In", "In", "In", "In", "In", "In", "In", "In", "In", "In"], "positions_angstrom": [[4.517, 3.744, 5.5], [4.517, 11.352, 5.5], [4.517, 18.96, 5.5], [4.517, 0.058, 5.5], [4.517, 7.666, 5.5], [4.517, 15.274, 5.5], [2.549, 5.705, 5.98], [2.549, 13.313, 5.98], [2.549, 20.92, 5.98], [0.227, 1.901, 6.401], [0.227, 9.509, 6.401], [0.227, 17.117, 6.401], [3.031, 22.77, 6.432], [3.031, 7.555, 6.432], [3.031, 15.163, 6.432], [3.031, 3.855, 6.432], [3.031, 11.463, 6.432], [3.031, 19.07, 6.432], [0.188, 5.705, 6.199], [0.188, 13.313, 6.199], [0.188, 20.921, 6.199], [2.591, 1.901, 6.447], [2.591, 9.509, 6.447], [2.591, 17.116, 6.447], [1.121, 3.99, 7.495], [1.121, 11.598, 7.495], [1.121, 19.206, 7.495], [1.121, 7.42, 7.495], [1.121, 15.028, 7.495], [1.121, 22.636, 7.495], [3.794, 4.058, 8.058], [3.794, 11.666, 8.058], [3.794, 19.273, 8.058], [3.794, 7.352, 8.058], [3.794, 14.96, 8.058], [3.794, 22.568, 8.058], [5.297, 1.902, 8.684], [5.297, 9.509, 8.684], [5.297, 17.117, 8.684], [2.568, 5.705, 9.132], [2.568, 13.313, 9.132], [2.568, 20.921, 9.132], [0.14, 0.014, 9.054], [0.14, 7.622, 9.054], [0.14, 15.229, 9.054], [0.14, 3.789, 9.054], [0.14, 11.397, 9.054], [0.14, 19.005, 9.054], [2.972, 1.901, 9.134], [2.972, 9.509, 9.134], [2.972, 17.117, 9.134], [0.127, 5.705, 9.452], [0.127, 13.313, 9.452], [0.127, 20.921, 9.452], [1.579, 3.496, 10.22], [1.579, 11.104, 10.22], [1.579, 18.712, 10.22], [1.579, 0.308, 10.22], [1.579, 7.916, 10.22], [1.579, 15.524, 10.22], [4.296, 3.529, 10.759], [4.292, 11.132, 10.742], [4.296, 18.732, 10.734], [4.295, 0.282, 10.732], [4.292, 7.88, 10.762], [4.293, 15.5, 10.74], [2.802, 5.705, 11.474], [2.812, 13.318, 11.467], [2.819, 20.917, 11.465], [0.259, 1.898, 11.733], [0.257, 9.51, 11.73], [0.248, 17.118, 11.736], [2.829, 0.015, 11.833], [2.828, 7.613, 11.864], [2.823, 15.23, 11.836], [2.832, 3.793, 11.866], [2.823, 11.393, 11.843], [2.826, 18.997, 11.83], [5.294, 5.698, 11.712], [5.276, 13.311, 11.708], [5.276, 20.922, 11.71], [2.565, 1.9, 12.228], [2.565, 9.509, 12.23], [2.544, 17.119, 12.217], [1.011, 4.026, 12.841], [1.005, 11.651, 12.833], [1.027, 19.281, 12.852], [1.0, 7.382, 12.838], [1.012, 14.967, 12.838], [1.025, 22.561, 12.845], [3.738, 4.003, 13.511], [3.727, 11.616, 13.478], [3.756, 19.188, 13.458], [3.716, 7.401, 13.525], [3.736, 15.048, 13.476], [3.759, 22.625, 13.453], [5.268, 1.88, 14.336], [5.241, 9.526, 14.33], [5.261, 17.122, 14.334], [2.849, 5.704, 14.929], [2.833, 13.332, 14.779], [2.822, 20.902, 14.705], [0.179, 22.761, 14.412], [0.16, 7.559, 14.401], [0.165, 15.166, 14.399], [0.183, 3.84, 14.412], [0.159, 11.462, 14.399], [0.172, 19.065, 14.408], [2.9, 1.872, 14.529], [2.871, 9.535, 14.541], [2.872, 17.121, 14.527], [5.304, 5.701, 14.854], [5.224, 13.33, 14.851], [5.215, 20.908, 14.873], [1.657, 3.648, 15.498], [1.627, 11.379, 15.484], [1.653, 18.932, 15.485], [1.669, 0.025, 15.469], [1.609, 7.767, 15.512], [1.638, 15.318, 15.485], [4.472, 20.748, 18.06], [4.475, 24.068, 17.956], [4.444, 27.23, 18.015], [6.711, 31.244, 17.698], [6.866, 34.675, 17.748], [6.969, 38.261, 17.754], [7.104, 41.786, 17.758], [7.193, 22.558, 17.745], [7.122, 25.827, 17.685], [3.988, 30.161, 18.228], [4.156, 33.341, 18.074], [4.224, 36.688, 18.194], [4.34, 40.095, 18.063], [4.032, 23.139, 20.803], [4.405, 26.708, 20.985], [5.29, 29.985, 20.953], [5.641, 33.512, 20.821], [5.97, 37.07, 20.819], [6.24, 40.633, 20.765], [6.584, 21.362, 20.753], [6.92, 24.884, 20.845], [7.3, 28.112, 19.789], [8.147, 31.749, 20.755], [3.04, 35.256, 20.756], [3.351, 38.862, 20.762], [3.665, 42.392, 20.792], [3.176, 21.604, 23.466], [3.594, 25.115, 23.466], [4.012, 28.626, 23.466], [4.43, 32.138, 23.466], [4.848, 35.649, 23.466], [5.266, 39.16, 23.466], [5.684, 42.672, 23.466], [6.102, 23.359, 23.466], [6.52, 26.871, 23.466], [6.938, 30.382, 23.466], [7.356, 33.893, 23.466], [7.774, 37.404, 23.466], [8.193, 40.916, 23.466], [5.096, 21.774, 26.165], [5.514, 25.286, 26.165], [5.932, 28.797, 26.165], [6.35, 32.308, 26.165], [6.768, 35.819, 26.165], [7.186, 39.331, 26.165], [7.604, 42.842, 26.165], [8.022, 23.53, 26.165], [3.006, 27.041, 26.165], [3.424, 30.552, 26.165], [3.842, 34.064, 26.165], [4.26, 37.575, 26.165], [4.678, 41.086, 26.165]]}, "structure_relaxed_by_DFT": {"cell_angstrom": [[5.435, 0.0, 0.0], [0.0, 22.823, 0.0], [0.0, 0.0, 31.665]], "elements": ["O", "O", "O", "O", "O", "O", "O", "O", "O", "Ca", "Ca", "Ca", "Ti", "Ti", "Ti", "Ti", "Ti", "Ti", "Ca", "Ca", "Ca", "O", "O", "O", "O", "O", "O", "O", "O", "O", "O", "O", "O", "O", "O", "O", "O", "O", "O", "Ca", "Ca", "Ca", "Ti", "Ti", "Ti", "Ti", "Ti", "Ti", "Ca", "Ca", "Ca", "O", "O", "O", "O", "O", "O", "O", "O", "O", "O", "O", "O", "O", "O", "O", "O", "O", "O", "Ca", "Ca", "Ca", "Ti", "Ti", "Ti", "Ti", "Ti", "Ti", "Ca", "Ca", "Ca", "O", "O", "O", "O", "O", "O", "O", "O", "O", "O", "O", "O", "O", "O", "O", "O", "O", "O", "Ca", "Ca", "Ca", "Ti", "Ti", "Ti", "Ti", "Ti", "Ti", "Ca", "Ca", "Ca", "O", "O", "O", "O", "O", "O", "O", "O", "O", "In", "In", "In", "In", "In", "In", "In", "In", "In", "In", "In", "In", "In", "In", "In", "In", "In", "In", "In", "In", "In", "In", "In", "In", "In", "In", "In", "In", "In", "In", "In", "In", "In", "In", "In", "In", "In", "In", "In", "In", "In", "In", "In", "In", "In", "In", "In", "In", "In", "In", "In", "In"], "positions_angstrom": [[4.517, 3.744, 5.5], [4.517, 11.352, 5.5], [4.517, 18.96, 5.5], [4.517, 0.058, 5.5], [4.517, 7.666, 5.5], [4.517, 15.274, 5.5], [2.549, 5.705, 5.98], [2.549, 13.313, 5.98], [2.549, 20.92, 5.98], [0.227, 1.901, 6.401], [0.227, 9.509, 6.401], [0.227, 17.117, 6.401], [3.031, 22.77, 6.432], [3.031, 7.555, 6.432], [3.031, 15.163, 6.432], [3.031, 3.855, 6.432], [3.031, 11.463, 6.432], [3.031, 19.07, 6.432], [0.188, 5.705, 6.199], [0.188, 13.313, 6.199], [0.188, 20.921, 6.199], [2.591, 1.901, 6.447], [2.591, 9.509, 6.447], [2.591, 17.116, 6.447], [1.121, 3.99, 7.495], [1.121, 11.598, 7.495], [1.121, 19.206, 7.495], [1.121, 7.42, 7.495], [1.121, 15.028, 7.495], [1.121, 22.636, 7.495], [3.794, 4.058, 8.058], [3.794, 11.666, 8.058], [3.794, 19.273, 8.058], [3.794, 7.352, 8.058], [3.794, 14.96, 8.058], [3.794, 22.568, 8.058], [5.297, 1.902, 8.684], [5.297, 9.509, 8.684], [5.297, 17.117, 8.684], [2.568, 5.705, 9.132], [2.568, 13.313, 9.132], [2.568, 20.921, 9.132], [0.14, 0.014, 9.054], [0.14, 7.622, 9.054], [0.14, 15.229, 9.054], [0.14, 3.789, 9.054], [0.14, 11.397, 9.054], [0.14, 19.005, 9.054], [2.972, 1.901, 9.134], [2.972, 9.509, 9.134], [2.972, 17.117, 9.134], [0.127, 5.705, 9.452], [0.127, 13.313, 9.452], [0.127, 20.921, 9.452], [1.579, 3.496, 10.22], [1.579, 11.104, 10.22], [1.579, 18.712, 10.22], [1.579, 0.308, 10.22], [1.579, 7.916, 10.22], [1.579, 15.524, 10.22], [4.299, 3.518, 10.723], [4.296, 11.124, 10.711], [4.302, 18.721, 10.703], [4.301, 0.286, 10.701], [4.295, 7.891, 10.726], [4.3, 15.505, 10.71], [2.82, 5.704, 11.454], [2.824, 13.316, 11.44], [2.831, 20.914, 11.439], [0.248, 1.897, 11.751], [0.247, 9.512, 11.745], [0.24, 17.114, 11.754], [2.825, 0.013, 11.822], [2.822, 7.617, 11.853], [2.823, 15.228, 11.828], [2.825, 3.793, 11.853], [2.819, 11.396, 11.834], [2.824, 18.997, 11.819], [5.263, 5.693, 11.733], [5.252, 13.311, 11.723], [5.254, 20.919, 11.725], [2.58, 1.894, 12.208], [2.578, 9.511, 12.221], [2.56, 17.115, 12.204], [1.026, 4.028, 12.821], [1.019, 11.658, 12.81], [1.043, 19.28, 12.827], [1.011, 7.38, 12.806], [1.035, 14.954, 12.822], [1.041, 22.555, 12.818], [3.757, 4.0, 13.486], [3.751, 11.626, 13.458], [3.783, 19.192, 13.437], [3.733, 7.397, 13.501], [3.77, 15.032, 13.452], [3.784, 22.612, 13.433], [5.288, 1.874, 14.297], [5.257, 9.525, 14.305], [5.284, 17.114, 14.306], [2.841, 5.697, 14.898], [2.849, 13.333, 14.769], [2.845, 20.9, 14.697], [0.198, 22.76, 14.394], [0.176, 7.561, 14.382], [0.195, 15.163, 14.392], [0.196, 3.835, 14.404], [0.178, 11.464, 14.387], [0.196, 19.06, 14.393], [2.921, 1.866, 14.49], [2.89, 9.535, 14.52], [2.906, 17.118, 14.495], [5.322, 5.699, 14.816], [5.241, 13.328, 14.854], [5.238, 20.9, 14.858], [1.683, 3.635, 15.452], [1.655, 11.37, 15.438], [1.694, 18.923, 15.432], [1.7, 0.024, 15.419], [1.632, 7.758, 15.462], [1.685, 15.319, 15.438], [4.493, 20.777, 18.02], [4.429, 24.052, 17.938], [4.529, 27.247, 17.89], [6.581, 31.264, 17.646], [6.799, 34.714, 17.719], [7.062, 38.32, 17.735], [7.148, 41.865, 17.721], [7.139, 22.551, 17.71], [7.174, 25.781, 17.649], [3.828, 30.148, 18.207], [4.053, 33.394, 18.114], [4.317, 36.755, 18.176], [4.405, 40.173, 18.064], [4.028, 23.19, 20.73], [4.362, 26.723, 20.828], [5.282, 29.993, 20.814], [5.623, 33.574, 20.72], [5.99, 37.164, 20.72], [6.267, 40.74, 20.655], [6.601, 21.442, 20.673], [6.907, 24.914, 20.727], [7.233, 28.047, 19.686], [8.088, 31.746, 20.676], [3.001, 35.338, 20.67], [3.337, 38.929, 20.674], [3.671, 42.5, 20.707], [3.195, 21.592, 23.246], [3.613, 25.103, 23.246], [4.031, 28.614, 23.246], [4.449, 32.126, 23.246], [4.867, 35.637, 23.246], [5.286, 39.148, 23.246], [5.704, 42.66, 23.246], [6.122, 23.348, 23.246], [6.54, 26.859, 23.246], [6.958, 30.37, 23.246], [7.376, 33.881, 23.246], [7.794, 37.393, 23.246], [8.212, 40.904, 23.246], [5.115, 21.762, 25.945], [5.533, 25.274, 25.945], [5.951, 28.785, 25.945], [6.369, 32.296, 25.945], [6.787, 35.808, 25.945], [7.205, 39.319, 25.945], [7.623, 42.83, 25.945], [8.041, 23.518, 25.945], [3.025, 27.029, 25.945], [3.443, 30.541, 25.945], [3.861, 34.052, 25.945], [4.279, 37.563, 25.945], [4.697, 41.074, 25.945]]}, "notes_on_the_results": {"warnings": ["The first layer's atoms have moved sideways against one another by 0.6 Å in rms, so that layer has turned or rearranged under the rest of the film, and the results are for that structure. In PET-MAD this placing takes 0.36 J/m² to part, against a median of 0.36 for all 16."]}, "run_times": ["search of a film's placings with PET-MAD (172 atoms): 131 s on 16 vCPUs (Intel Xeon).", "r²SCAN+rVV10 relaxation of a slab, 5 runs (52 to 172 atoms): 69 to 497 s each on 16 vCPUs (AMD EPYC, Intel Xeon).", "r²SCAN+rVV10 levels of a slab (172 atoms): 146 s on 16 vCPUs (AMD EPYC)."]}